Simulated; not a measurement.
{"film": "porous organosilicate glass (SiCOH) with two methyl groups to three Si", "guest": "Co", "method": "Plane-wave PAW DFT in our DFT code, at Γ, in fixed periodic cells with one added atom of the guest. Many starts were proposed by a learned potential, and r²SCAN found every structure here, with a cutoff of 330 eV, coarse grids and a held total spin. Energies are single points at those structures, with a free spin and the program's search for lower electronic states, in r²SCAN, r²SCAN+rVV10 and PBEsol at 570 eV, and in HSE06 and DD-PBE0 at 510 eV. (The cutoffs are smooth, and the program's warnings quote their upper ends, 10% higher.) Another method may prefer another site, spin or path than r²SCAN's. DD-PBE0 is PBE0 with 1/ε∞ of exact exchange, here 0.54. A full shell with a wide gap was tested for a magnetic state only in r²SCAN. There is no spin–orbit coupling, and no thermal or zero-point term. A cell's highest filled and lowest empty Kohn–Sham levels are given where they lie at the guest, shifted for its images, which can put them outside the gap.", "cells": "The film is modelled by 5 periodic cells, with no surface, which were chosen from 12 for a low energy and a wide gap. Each was built from chosen groups, with no dangling bond, by Wooten, Winer and Weaire's bond switching on our own rough springs, at a chosen 1.12 g/cm³ and around a pore about 1 nm wide, so its chemistry is assumed, and a deposited film has more defects. The learned potential PET-MAD-S 1.6 then relaxed each, with or without a brief anneal, and kept whichever of 50 or more local disturbances lowered it, and r²SCAN+rVV10 relaxed it to zero stress. This record uses 3 of them.", "check_against_measurements": "We found no measured energy of solution or charge level to check these against. Ten ions' bonds in silica, two silicate glasses and As₂Se₃ were a mean of 3.7% from those in X-ray absorption, and mostly too long, which missed our mark of 3%. The measured ions have compensating charges nearby, which these lack, and six are in a glass of another composition.", "known_errors": "Cells scatter by a median 0.14 eV, and in 10 trials another seed's first search moved the stablest energy by a mean of 0.15 eV (each about 6% of a typical one), and at worst by 0.65 eV. In cells four times as large, 9 energies at charge +1 moved by a mean of 0.02 eV (about 1%), 16 at +2 by 0.10 eV (2%), and 10 at higher charges by 0.25 eV (5%), and at worst by 0.53 eV. About a tenth of charged sites have a potential that is centred away from the guest, and can be further off. VASP's r²SCAN, at the same structures, differed from 21 energies of solution by a mean of 0.04 eV (1.5%). A search twice as hard found a site over 0.1 eV lower for 16 of 81 charges, and ended that much higher for 3. Real films have rarer and deeper sites, and other defects, than a few small cells do, and their density may differ.", "film_alone": {"atoms_in_a_cell": {"Si": 27, "C": 18, "O": 45, "H": 54}, "density_g_per_cm3": 1.29, "r²SCAN_permittivity_at_Γ_as_a_median_of_three_cells": {"static": 2.59, "optical": 1.85}, "gap_at_Γ_eV": {"r²SCAN": 6.39, "r²SCAN+rVV10": 6.26, "PBEsol": 5.65, "HSE06": 7.02, "DD-PBE0": 10.24}}, "definitions": "An energy of solution is that of moving one atom from its own crystal (ferromagnetic hcp Co, relaxed in each semilocal method on a dense mesh), or from the vacuum, to the lowest site found in a cell. Any electrons go to or from the middle of that method's gap. A real contact sets another Fermi level, and each eV higher adds the charge × 1 eV, so a negative energy needn't mean that the metal dissolves. A charge is the whole cell's, and needn't be the guest's oxidation state. Its images are corrected by Kumagai and Oba's scheme. Charges from −1 to +2 were tried. A learned potential relaxed over 100 starts in a cell, in its voids and its bonds, and at each charge r²SCAN relaxed the lowest few and some others. The guest replaces no atom, so a slow reaction with the film could end lower. A charge has values only if r²SCAN leaves no loose electron, hole or spin in the film in at least half of the cells, though the film's own bonds may take up or give a pair of electrons. A level under 0 or over the gap lies in a band. Two of the film's atoms count as bonded up to 0.33 Å over their covalent radii's sum, unless both are Si, Ge, B or P and they share two or more N, O or C neighbours. A bond is listed as broken or made only if their distance also changes by over 0.5 Å, and a metal's contacts with metals, Si or Ge aren't listed.", "stablest_charge_at_mid-gap": {"r²SCAN": "+1", "r²SCAN+rVV10": "+1", "PBEsol": "+1", "HSE06": "+1", "DD-PBE0": "+1"}, "its_mean_energy_of_solution_eV": {"from_its_crystal": {"r²SCAN": 2.87, "r²SCAN+rVV10": 2.83, "PBEsol": 3.68}, "from_the_free_atom": {"r²SCAN": -1.75, "r²SCAN+rVV10": -2.06, "PBEsol": -2.14, "HSE06": -1.56, "DD-PBE0": -1.58}}, "references'_moments_μB": {"the_free_atom": 3.0, "an_atom_of_its_crystal": {"r²SCAN": 1.8, "r²SCAN+rVV10": 1.7, "PBEsol": 1.6}}, "mean_charge_levels_over_the_valence_edge_eV": {"r²SCAN": {"+2/+1": 1.34, "+1/0": 3.69, "0/−1": 4.96}, "r²SCAN+rVV10": {"+2/+1": 1.36, "+1/0": 3.7, "0/−1": 5.01}, "PBEsol": {"+2/+1": 0.95, "+1/0": 3.34, "0/−1": 4.68}, "HSE06": {"+2/+1": 2.25, "+1/0": 4.51, "0/−1": 5.62}, "DD-PBE0": {"+2/+1": 4.91, "+1/0": 6.65, "0/−1": 8.21}}, "methods_agree_on": {"the_stablest_charge": true, "the_sign_from_its_crystal": true, "the_sign_from_the_free_atom": true}, "by_charge": {"−1": {"mean_from_its_crystal_eV": {"r²SCAN": 5.13, "r²SCAN+rVV10": 5.29, "PBEsol": 6.05}, "mean_from_the_free_atom_eV": {"r²SCAN": 0.51, "r²SCAN+rVV10": 0.4, "PBEsol": 0.23, "HSE06": 1.55, "DD-PBE0": 3.04}, "r²SCAN_lowest_sites": {"cell 1": {"from_its_crystal_eV": 5.15, "charge_correction_in_that_eV": 0.55, "film's_bonds_changed": {"broken": {"C–H": 1}}, "neighbours_Å": "H 1.58, C 2.00", "guest's_Bader_charge_e": 0.34, "cell's_moment_μB": 2.0, "guest's_Hirshfeld_moment_μB": 2.01, "highest_filled_level": {"over_the_film's_valence_edge_eV": 5.7, "share_on_the_guest": 0.79}, "atoms_within_3.6_Å_of_the_guest_xyz": "H 0.88 -0.69 1.12; C -1.19 0.80 -1.40; H -1.05 0.16 -2.28; H -0.87 1.81 -1.65; H 0.39 2.67 0.26; H -0.88 -2.49 -0.98; Si -2.87 0.76 -0.79; H 0.26 0.49 3.24; H 3.15 0.96 0.71; O -3.40 -0.75 -0.38; O -3.06 1.73 0.54"}, "cell 2": {"from_its_crystal_eV": 5.13, "charge_correction_in_that_eV": 0.55, "film's_bonds_changed": {"broken": {"C–H": 1}}, "neighbours_Å": "H 1.59, C 1.99", "guest's_Bader_charge_e": 0.34, "cell's_moment_μB": 2.0, "guest's_Hirshfeld_moment_μB": 2.01, "highest_filled_level": {"over_the_film's_valence_edge_eV": 5.73, "share_on_the_guest": 0.82}, "atoms_within_3.6_Å_of_the_guest_xyz": "H -0.48 0.23 1.50; C 0.58 -0.25 -1.89; H 1.27 0.57 -2.11; H -0.30 -0.12 -2.54; H -2.05 -1.69 1.24; H -1.52 1.94 -1.80; Si 1.42 -1.80 -2.21; H 1.60 -2.59 1.22; H 0.26 -1.38 2.98; H -1.68 -2.21 -1.82"}, "cell 3": {"from_its_crystal_eV": 5.11, "charge_correction_in_that_eV": 0.53, "film's_bonds_changed": {"broken": {"Si–O": 1}}, "neighbours_Å": "O 1.87, Si 2.27", "guest's_Bader_charge_e": 0.32, "cell's_moment_μB": 2.0, "guest's_Hirshfeld_moment_μB": 1.97, "highest_filled_level": {"over_the_film's_valence_edge_eV": 5.6, "share_on_the_guest": 0.87}, "atoms_within_3.6_Å_of_the_guest_xyz": "O -1.86 -0.09 0.08; Si 2.12 -0.82 0.02; O -0.44 1.25 -2.33; Si -2.69 -1.31 -0.50; O 2.31 -2.12 1.08; O 2.64 -1.54 -1.43; H 1.20 3.21 0.55; O -2.16 -2.78 0.02; H -2.59 1.53 1.91"}}}, "0": {"mean_from_its_crystal_eV": {"r²SCAN": 3.37, "r²SCAN+rVV10": 3.41, "PBEsol": 4.2}, "mean_from_the_free_atom_eV": {"r²SCAN": -1.26, "r²SCAN+rVV10": -1.49, "PBEsol": -1.62, "HSE06": -0.56, "DD-PBE0": -0.05}, "r²SCAN_lowest_sites": {"cell 1": {"from_its_crystal_eV": 3.35, "film's_bonds_changed": {"broken": {"C–H": 1}}, "neighbours_Å": "H 1.58, C 2.01, O 2.23, O 2.27", "guest's_Bader_charge_e": 0.93, "cell's_moment_μB": 3.0, "guest's_Hirshfeld_moment_μB": 2.63, "highest_filled_level": {"over_the_film's_valence_edge_eV": 3.03, "share_on_the_guest": 0.31}, "lowest_empty_level": {"over_the_film's_valence_edge_eV": 5.23, "share_on_the_guest": 0.66}, "atoms_within_3.6_Å_of_the_guest_xyz": "H -0.58 0.11 -1.46; C 0.55 1.59 1.10; O -1.00 -1.46 1.35; O 1.24 -1.87 0.31; H -0.15 2.40 0.85; H 0.39 1.33 2.15; Si 0.29 -2.47 1.53; Si 2.26 2.12 0.87; Si -2.55 -1.49 1.96; O 3.29 0.85 1.08"}, "cell 2": {"from_its_crystal_eV": 3.41, "film's_bonds_changed": {"broken": {"C–H": 1}}, "neighbours_Å": "H 1.57, C 2.00, O 2.29, O 2.31", "guest's_Bader_charge_e": 0.92, "cell's_moment_μB": 3.0, "guest's_Hirshfeld_moment_μB": 2.61, "highest_filled_level": {"over_the_film's_valence_edge_eV": 2.85, "share_on_the_guest": 0.3}, "lowest_empty_level": {"over_the_film's_valence_edge_eV": 4.98, "share_on_the_guest": 0.64}, "atoms_within_3.6_Å_of_the_guest_xyz": "H 0.66 0.38 -1.37; C -0.61 -1.86 0.40; O 1.33 0.63 1.76; O -1.88 1.26 0.45; H 0.28 -2.51 0.35; H -1.32 -2.18 -0.37; Si -1.33 -1.77 2.05; H 0.09 2.58 -1.73; Si 0.59 0.25 3.19; O -0.20 -1.13 3.07; Si -1.68 2.83 -0.06; O -2.61 -0.73 2.04; Si -3.11 0.63 1.36; Si 2.80 1.38 1.62; O 3.01 1.83 0.10; C -0.93 2.94 -1.73"}, "cell 3": {"from_its_crystal_eV": 3.35, "film's_bonds_changed": {"broken": {"C–H": 1}}, "neighbours_Å": "H 1.46, C 1.95, O 2.04, O 2.13", "guest's_Bader_charge_e": 0.7, "cell's_moment_μB": 1.0, "guest's_Hirshfeld_moment_μB": 1.08, "highest_filled_level": {"over_the_film's_valence_edge_eV": 3.57, "share_on_the_guest": 0.87}, "lowest_empty_level": {"over_the_film's_valence_edge_eV": 5.85, "share_on_the_guest": 0.87}, "atoms_within_3.6_Å_of_the_guest_xyz": "H 0.58 0.04 -1.34; C 0.40 1.90 0.11; O 0.34 -2.01 -0.03; O -1.09 -0.10 1.83; H -0.46 2.40 -0.36; H 0.45 2.21 1.16; Si 1.38 -2.23 -1.35; Si 1.90 2.18 -0.87; O -3.07 0.48 0.19; Si -0.19 -0.75 3.04; Si -2.63 0.55 1.76; Si 0.02 -3.08 1.20; O 3.09 1.12 -0.48; O 2.79 -1.51 -1.02; O 1.19 0.04 3.17; H -1.13 1.47 -2.86; O 0.08 -2.29 2.61; O 3.08 -0.71 1.47; Si 3.48 -0.38 -0.08; H 0.91 -0.87 -3.35; H -0.42 -1.95 -2.97"}}}, "+1": {"mean_from_its_crystal_eV": {"r²SCAN": 2.87, "r²SCAN+rVV10": 2.83, "PBEsol": 3.68}, "mean_from_the_free_atom_eV": {"r²SCAN": -1.75, "r²SCAN+rVV10": -2.06, "PBEsol": -2.14, "HSE06": -1.56, "DD-PBE0": -1.58}, "r²SCAN_lowest_sites": {"cell 1": {"from_its_crystal_eV": 2.81, "charge_correction_in_that_eV": 0.51, "film's_bonds_changed": "none", "neighbours_Å": "O 1.99, O 1.99, O 2.17", "guest's_Bader_charge_e": 0.79, "cell's_moment_μB": 2.0, "guest's_Hirshfeld_moment_μB": 1.92, "highest_filled_level": {"over_the_film's_valence_edge_eV": 2.01, "share_on_the_guest": 0.91}, "lowest_empty_level": {"over_the_film's_valence_edge_eV": 4.52, "share_on_the_guest": 0.86}, "atoms_within_3.6_Å_of_the_guest_xyz": "O -1.05 -1.62 0.44; O 0.89 1.21 -1.30; O 1.72 -0.28 1.30; H -1.87 2.22 -0.14; O -1.00 -1.70 -2.21; Si -1.93 -2.10 -0.93; Si 2.10 0.39 -2.12; Si 1.15 -0.23 2.85; Si 0.11 2.69 -1.52; O -0.10 -1.26 2.88; Si -0.93 -2.29 1.97; Si 3.00 -0.93 0.51; O 3.04 -0.24 -0.95; C -1.67 2.46 -1.19; H -2.10 1.66 -1.81; O 1.37 -0.78 -2.97; O 0.62 1.24 3.19; Si 0.48 -2.11 -2.74; O -3.23 -1.14 -1.00"}, "cell 2": {"from_its_crystal_eV": 2.74, "charge_correction_in_that_eV": 0.5, "film's_bonds_changed": "none", "neighbours_Å": "O 2.18, O 2.19, O 2.22, O 2.28, O 2.36, O 2.38", "guest's_Bader_charge_e": 0.81, "cell's_moment_μB": 2.0, "guest's_Hirshfeld_moment_μB": 1.89, "highest_filled_level": {"over_the_film's_valence_edge_eV": 2.77, "share_on_the_guest": 0.92}, "atoms_within_3.6_Å_of_the_guest_xyz": "O 1.59 1.46 -0.31; O -1.29 -1.53 0.89; O -0.62 -0.64 -2.03; O 0.40 1.20 1.89; O 1.20 -1.95 0.57; O -1.53 1.51 -1.03; Si -0.89 0.92 -2.41; Si 0.02 -2.15 1.70; Si 1.25 2.33 1.06; Si 1.93 1.72 -1.89; O 0.33 -1.18 2.96; O 0.52 1.67 -2.69; O -3.24 0.15 0.45; Si 1.76 -2.72 -0.76; Si 0.18 0.40 3.32; Si -2.92 -1.34 0.96; Si -2.96 1.60 -0.22; Si -0.69 -2.21 -2.57; O 0.55 -2.94 -1.82"}, "cell 3": {"from_its_crystal_eV": 3.07, "charge_correction_in_that_eV": 0.51, "film's_bonds_changed": "none", "neighbours_Å": "H 1.79, O 2.08, O 2.14, O 2.15", "guest's_Bader_charge_e": 0.81, "cell's_moment_μB": 2.0, "guest's_Hirshfeld_moment_μB": 1.9, "highest_filled_level": {"over_the_film's_valence_edge_eV": 1.85, "share_on_the_guest": 0.88}, "lowest_empty_level": {"over_the_film's_valence_edge_eV": 4.55, "share_on_the_guest": 0.56}, "atoms_within_3.6_Å_of_the_guest_xyz": "H 0.85 -0.89 -1.29; O -1.28 -0.08 1.64; O -0.86 1.57 -1.18; O 1.75 0.63 1.07; C 1.13 -0.12 -2.09; Si 0.64 1.66 -1.85; O 0.80 -1.44 2.31; Si -0.80 -1.42 2.50; O 1.65 2.42 -0.83; H 0.66 -0.54 -2.99; H 2.21 -0.22 -2.18; Si 2.06 -0.40 2.35; Si -2.22 1.28 1.90; Si 2.64 1.82 0.31; O -2.86 1.65 0.46; Si -2.41 2.15 -1.01; O -1.42 -2.70 1.76; O -1.16 2.45 2.31"}}}, "+2": {"mean_from_its_crystal_eV": {"r²SCAN": 4.73, "r²SCAN+rVV10": 4.6, "PBEsol": 5.55}, "mean_from_the_free_atom_eV": {"r²SCAN": 0.11, "r²SCAN+rVV10": -0.29, "PBEsol": -0.27, "HSE06": -0.3, "DD-PBE0": -1.37}, "r²SCAN_lowest_sites": {"cell 1": {"from_its_crystal_eV": 4.71, "charge_correction_in_that_eV": 2.05, "film's_bonds_changed": "none", "neighbours_Å": "O 2.01, H 2.03, O 2.06, O 2.10, O 2.31", "guest's_Bader_charge_e": 1.37, "cell's_moment_μB": 3.0, "guest's_Hirshfeld_moment_μB": 2.67, "lowest_empty_level": {"over_the_film's_valence_edge_eV": 0.03, "share_on_the_guest": 0.88}, "atoms_within_3.6_Å_of_the_guest_xyz": "O -1.59 0.95 0.76; H 1.53 1.22 -0.51; O -0.67 -1.10 -1.61; O 0.15 -1.54 1.43; H 0.37 1.11 -1.97; O 1.56 -1.60 -0.60; C 0.94 1.75 -1.30; H 0.34 2.54 -0.86; O 0.28 1.39 2.35; Si 1.60 -2.19 0.94; Si 0.66 -2.08 -1.92; Si -1.31 1.06 2.44; O -2.93 0.11 -1.33; Si -2.34 -1.32 -1.83; Si -3.12 0.98 0.02; Si -1.06 -1.91 2.56; O -1.54 -0.43 3.04"}, "cell 2": {"from_its_crystal_eV": 4.48, "charge_correction_in_that_eV": 2.04, "film's_bonds_changed": "none", "neighbours_Å": "O 2.07, O 2.09, O 2.10, O 2.15, O 2.20, O 2.27", "guest's_Bader_charge_e": 1.41, "cell's_moment_μB": 3.0, "guest's_Hirshfeld_moment_μB": 2.68, "highest_filled_level": {"over_the_film's_valence_edge_eV": -2.03, "share_on_the_guest": 0.82}, "lowest_empty_level": {"over_the_film's_valence_edge_eV": -0.01, "share_on_the_guest": 0.91}, "atoms_within_3.6_Å_of_the_guest_xyz": "O -1.24 -1.36 0.94; O -0.49 -0.58 -1.95; O 1.51 1.42 -0.35; O 0.40 1.11 1.80; O 1.15 -1.81 0.52; O -1.43 1.48 -0.96; Si 0.03 -2.13 1.72; Si -0.86 0.98 -2.42; Si 1.28 2.31 1.05; O 0.38 -1.20 2.99; Si 1.95 1.77 -1.92; O -3.22 0.23 0.48; O 0.54 1.72 -2.73; Si 1.81 -2.66 -0.76; Si -2.91 -1.25 1.01; Si 0.21 0.40 3.32; Si -2.92 1.68 -0.19; Si -0.63 -2.16 -2.55; O 0.63 -2.90 -1.83"}, "cell 3": {"from_its_crystal_eV": 5.01, "charge_correction_in_that_eV": 1.99, "film's_bonds_changed": "none", "neighbours_Å": "O 2.00, O 2.01, O 2.09, O 2.13, O 2.25", "guest's_Bader_charge_e": 1.39, "cell's_moment_μB": 3.0, "guest's_Hirshfeld_moment_μB": 2.67, "lowest_empty_level": {"over_the_film's_valence_edge_eV": 0.03, "share_on_the_guest": 0.88}, "atoms_within_3.6_Å_of_the_guest_xyz": "O -1.31 0.75 1.31; O 1.76 -0.83 0.50; O -1.01 0.01 -1.83; O 1.37 0.47 -1.55; O -1.35 -1.63 0.74; Si -2.48 -0.45 1.02; Si 2.69 0.03 -0.63; Si 0.38 -0.13 -2.77; O -3.15 -0.06 -0.40; Si -2.67 0.35 -1.90; Si 2.02 -2.11 1.60; Si -1.19 1.75 2.66; O 0.72 -3.05 1.41; H 0.78 -2.50 -2.23; H 2.69 2.11 0.64; Si -0.89 -3.03 1.52"}}}}, "doubts": ["The cells are too small for a higher charge, which may be stabler.", "Some of these results are doubtful; see the notes after them."], "notes_on_the_results": {"doubts": ["At charge 0, the cells' sites rank quite differently in PBEsol, HSE06 and DD-PBE0 than in r²SCAN, so the mean there is probably too high, and its levels unsure."]}, "run_times": ["the guest's starting places, by geometry alone, 3 runs: 12 to 18 s each on 4 vCPUs (AMD EPYC, Intel Xeon).", "relaxations with a learned potential, and not DFT, 24 runs (145 atoms): 7 to 46 s each on one shared H100.", "relaxations at each charge, in r²SCAN at the searches' cutoff, in our DFT code, 3 runs (145 atoms): 6,217 to 9,010 s each on 16 vCPUs (AMD EPYC 9755, Intel Xeon, Intel Xeon 6975P-C).", "single points in r²SCAN, then r²SCAN+rVV10, then PBEsol, with the search for lower states, in our DFT code, 15 runs (144 to 145 atoms): 53 to 1,415 s each on 8 vCPUs (AMD EPYC, Intel Xeon).", "single points in HSE06, then DD-PBE0, with the search for lower states, in our DFT code, 3 runs (144 atoms): 16 to 21 s each on one H200.", "relaxations at each charge, in r²SCAN at the searches' cutoff, in our DFT code (145 atoms): 1,721 s on 4 vCPUs (AMD EPYC).", "single points in HSE06, then DD-PBE0, with the search for lower states, in our DFT code, 12 runs (145 atoms): 48 to 113 s each on one H100.", "relaxations of the film with the guest taken out, in r²SCAN at the searches' cutoff, in our DFT code, 3 runs (144 atoms): 329 to 669 s each on 4 vCPUs (AMD EPYC, Intel Xeon).", "single points in r²SCAN, with the search for lower states, in our DFT code (144 atoms): 113 s on 8 vCPUs (AMD EPYC).", "the free atom in r²SCAN, in our DFT code (1 atoms): 367 s on 8 vCPUs (AMD EPYC).", "the free atom in r²SCAN+rVV10, in our DFT code (1 atoms): 169 s on 8 vCPUs (AMD EPYC).", "the free atom in PBEsol, in our DFT code (1 atoms): 37 s on 8 vCPUs (AMD EPYC).", "the free atom in HSE06, in our DFT code (1 atoms): 197 s on 8 vCPUs (AMD EPYC).", "the free atom in DD-PBE0, in our DFT code (1 atoms): 249 s on 8 vCPUs (AMD EPYC).", "the guest's own crystal, relaxed in r²SCAN, in our DFT code (2 atoms): 24 s on 8 vCPUs (AMD EPYC).", "the guest's own crystal, relaxed in r²SCAN+rVV10, in our DFT code (2 atoms): 17 s on 8 vCPUs (AMD EPYC).", "the guest's own crystal, relaxed in PBEsol, in our DFT code (2 atoms): 10 s on 8 vCPUs (AMD EPYC)."]}